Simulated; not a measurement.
{"formula": "GaN", "space_group": "P6_3mc", "property": "the elastic constants, and the bulk, shear and Young's moduli, in a hybrid", "method": {"name": "small strains in a hybrid, starting from the crystal as relaxed in PBE0", "program": "dft", "run_in": "PBE0", "as_run": ["The DFT code strained the relaxed crystal in PBE0. Its stresses are corrected for a coarse k-mesh by runs of r²SCAN."], "in_general": "The crystal is strained slightly along each independent direction, in the hybrid that relaxed it and its own magnetic order. Each cell's atoms are relaxed on a coarse k-mesh, and r²SCAN's change of stress on a fine one corrects for that, except in a magnetic or correlated insulator, or where a strain nearly closes r²SCAN's gap. The moduli are Hill's means at 0 K. The DFT code relaxes the crystal and each strained cell's atoms, and gives the stresses. Our own scripts combine them and fit the constants."}, "notes": ["The DFT code strained the relaxed crystal in PBE0. Its stresses are corrected for a coarse k-mesh by runs of r²SCAN."], "structure": {"cell": {"a": 3.184, "c": 5.176}, "sites": [["Ga", "2b", "1/3", "2/3", 0], ["N", "2b", "1/3", "2/3", 0.3772]], "relaxed_in": "PBE0", "starting_structure": "a calculated one from the Materials Project"}, "values": {"bulk_modulus_in_GPa": 200, "shear_modulus_in_GPa": 117, "Young's_modulus_in_GPa": 293}, "notes_on_the_results": {"notes": ["Elastic constants in GPa (atoms relaxed under strains of about 1%, x along a and y in the plane of a and b): C₁₁ = 369, C₁₂ = 134, C₁₃ = 97.4, C₃₃ = 403, C₄₄ = 101.", "A polycrystal, by Hill's mean: bulk modulus 200 GPa, shear modulus 117 GPa, Young's modulus 293 GPa, Poisson's ratio 0.26.", "Held at the hybrid's lattice and not its own, and with its atoms relaxed, r²SCAN gives a bulk modulus of 197 GPa and a shear modulus of 114 GPa."]}, "run_times": {"this_calculation": ["r²SCAN relaxation in a fixed cell for the elastic constants, 5 runs (4 atoms, 486 k-points, 3 steps): 12 to 32 s each on 4 vCPUs (Intel Xeon), summing to 1.7 min.", "PBE0 relaxation in a fixed cell for the elastic constants, 4 runs (4 atoms, 144 k-points, 3 steps): 13 to 41 s each on 16 vCPUs (AMD EPYC), summing to 1.8 min.", "r²SCAN single point for the elastic constants, 8 runs (4 atoms): from 1 s to 7 s (both of those: 144 k-points) on 4 vCPUs, summing to 24 s.", "Together these used 38 vCPU-minutes."]}}